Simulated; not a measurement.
{"formula": "BiSb4S8", "space_group": "F-43m", "property": "relaxed structure and formation energy", "method": {"name": "r²SCAN+rVV10", "program": "dft", "known_error": "On compounds with a large volume per atom in our tests, it missed measured formation enthalpies by 0.06 eV per atom and volumes by 1.7% on average. Its competing phases and elements may have used any of our builds. Put on one zero, their energies agreed within 0.13 meV per atom in nine of ten, but about one magnetic run in fifty ended in another state."}, "notes": ["A learned potential took the relaxation's first steps, and DFT finished it. No distortion of lower symmetry was looked for, except any that an order of spins or orbitals brings, so the crystal may be unstable against one.", "The values with spin–orbit coupling rest on a further run, with no atom moved. All the others leave it out. In our tests on four compounds of Pb, formation energies lay 0.12 eV per atom below measured enthalpies on average without the coupling, and 0.03 below with it.", "The hull is built from a list of measured and predicted phases of these elements, in the same method. Most of those were relaxed by a learned potential and then loosely by DFT, which in a few left the potential's cell as it was.", "Without spin–orbit coupling, which lowers free atoms of Tl, Pb, Bi and Po, the cohesive energy is too high.", "The states at the Fermi level are averaged over about 0.1 eV.", "A label such as S1 counts that element's sites, in the structure's order.", "Our list of phases has no other structure of this formula, so none was compared."], "structure": {"cell": {"a": 11.334}, "sites": [["Bi", "4a", 0, 0, 0], ["Sb", "16e", 0.3826, 0.3826, 0.3826], ["S", "16e", 0.1335, 0.1335, 0.1335], ["S", "16e", 0.6159, 0.6159, 0.6159]], "relaxed_in": "r²SCAN+rVV10", "before_relaxation": {"source": "a calculated one from the Alexandria database", "space_group": "F-43m", "cell": {"a": 11.486}, "sites": [["Bi", "4a", 0, 0, 0], ["Sb", "16e", 0.3827, 0.3827, 0.3827], ["S", "16e", 0.1338, 0.1338, 0.1338], ["S", "16e", 0.6143, 0.6143, 0.6143]]}}, "values": {"formation_energy_eV_per_atom": -0.178, "energy_above_hull_meV_per_atom": 155, "cohesive_energy_eV_per_atom": 3.13, "band_gap_eV": 0.0, "states_at_fermi_level_per_eV_per_atom": 0.72, "unenhanced_sommerfeld_coefficient_mJ_per_K2_per_mol_of_atoms": 1.71, "density_g_per_cm3": 4.35, "volume_Å3_per_atom": 28.0, "magnetic_order": "none", "formation_energy_with_spin_orbit_eV_per_atom": -0.147, "band_gap_with_spin_orbit_eV": 0.0, "states_at_fermi_level_with_spin_orbit_per_eV_per_atom": 0.72, "dimensions_of_bonding": 3, "is_polar": false, "nearest_neighbours_Å": {"Bi–S": 2.62, "Sb–S": 2.64}, "neighbours": {"Bi": "4 S at 2.62 Å [BiS₄ tetrahedron]", "Sb": "6 S (3 at 2.64 and 3 at 2.84 Å) [SbS₆ octahedron, angles 82 to 94°]", "S1": "1 Bi at 2.62 Å and 3 Sb at 2.84 Å", "S2": "3 Sb at 2.64 Å"}, "shortest_distances_of_other_pairs_Å": {"Sb–Sb": 3.76}, "lowest_mixture_of_other_formulas": [{"formula": "Sb2S3", "space_group": "Pnma", "share_of_atoms": 0.769, "formation_energy_eV_per_atom": -0.319, "structure_is_from": "the Materials Project"}, {"formula": "Bi2S3", "space_group": "Pnma", "share_of_atoms": 0.192, "formation_energy_eV_per_atom": -0.454, "structure_is_from": "the Materials Project"}, {"formula": "S", "share_of_atoms": 0.038}], "energy_above_that_mixture_meV_per_atom": 155}, "notes_on_the_results": {"notes": ["Through its 4 S, Bi shares corners with 12 Sb. Through its 6 S, Sb shares edges with 6 Sb, and corners with 3 Bi.", "The formation energy is relative to rhombohedral Bi, rhombohedral Sb and orthorhombic S₈.", "No moments survive from a start with parallel spins.", "Its Fermi level lies about 0.1 eV below a gap of about 1.5 eV, with 1 hole between them for every 13 atoms."]}, "run_times": {"relaxation_and_ground_state": ["The learned potential PET-MAD, first guess at the structure, which DFT may not use (13 atoms): 11 s on 4 vCPUs (Intel Xeon).", "r²SCAN+rVV10 single point, 4 runs (13 atoms): from 10 s (5×5×5 k-mesh, light settings) to 18 s (3×3×3 k-mesh, spin-polarised) on 4 vCPUs (AMD EPYC), summing to 60 s.", "r²SCAN+rVV10 relaxation (13 atoms, 5×5×5 k-mesh, 6 steps): 9 s on 16 vCPUs (AMD EPYC).", "r²SCAN+rVV10 single point with band energies (13 atoms, 5×5×5 k-mesh, bands at 29 k-points): 10 s on 16 vCPUs (AMD EPYC).", "r²SCAN+rVV10 single point with density of states (13 atoms, 4×4×4 k-mesh, 8×8×8 k-mesh for the density of states): 11 s on 16 vCPUs (AMD EPYC).", "r²SCAN+rVV10+SOC single point with density of states (13 atoms, 4×4×4 k-mesh, 8×8×8 k-mesh for the density of states): 27 s on 16 vCPUs (AMD EPYC).", "Together these used 20 vCPU-minutes."]}}